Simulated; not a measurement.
{"formula": "Ga5P3Se3", "space_group": "Pmm2", "property": "point defect", "of": {"defect": "Si on Ga's site", "site": ["Ga", "1a", 0, 0, 0]}, "method": {"name": "HSE06 supercell at one k-point, with the atoms held where r²SCAN left them after a search in PBEsol, and corrected for its size", "program": "VASP 6.6.1, with our DFT code for the band gap and the permittivities, and pydefect 0.10.1 for the correction"}, "notes": ["Only the nearest neighbours are listed, so longer bonds may be left out.", "A shallow level's depth isn't the hybrid's own, since the model takes its mass and permittivity from the study in r²SCAN."], "structure": {"cell": {"a": 3.86, "b": 11.578, "c": 5.509}, "sites": [["Ga", "1a", 0, 0, 0], ["Ga", "2g", 0, 0.3365, 0.0084], ["Ga", "2h", 0.5, 0.1632, 0.4969], ["P", "1c", 0.5, 0, 0.7516], ["P", "2g", 0, 0.1667, 0.2493], ["Se", "1b", 0, 0.5, 0.2591], ["Se", "2h", 0.5, 0.3412, 0.7306]], "relaxed_in": "r²SCAN", "starting_structure": "a calculated one, made by putting other elements into a structure from the Materials Project or the Crystallography Open Database and relaxing it with the learned potential PET-OMat"}, "values": {"host_band_gap_eV": 1.59, "stable_charges": [1, 0], "transition_levels": [{"charges": "+1/0", "above_valence_band_eV": 1.57, "below_conduction_band_eV": 0.03, "kind": "shallow donor"}]}, "ground_state": {"method": "r²SCAN", "program": "our DFT code", "energy_above_hull_meV_per_atom": 6, "magnetic_order": "none"}, "notes_on_the_results": {"notes": ["Charges from +1 to −1 were calculated, in a supercell of 55 atoms whose images lie 9.5 Å apart. There, at one mean-value k-point, away from Γ, VASP relaxed 13 defect structures with PBEsol, and then, with r²SCAN, the best at each charge that the defect held. A relaxation stops, often at its first step in the second functional, once it is predicted to gain under 4 meV more in the first or 8 meV in the second, and that gain is counted. One that runs out of steps may have up to 50 meV left. The size correction (after Kumagai and Oba) uses a static permittivity of 10.4 to 11.9 by axis. Of three sites it is on the one that is lowest at a charge of +1, by 0.01 and 0.03 eV in PBEsol. Its other charges were started only there, and on another site its levels may differ.", "VASP then ran HSE06 on two of the defect's structures and on the perfect cell, with the atoms held. Those are the states that were stable in r²SCAN or might become so, and the hybrid hasn't tested any other charge. The valence-band top is the perfect cell's highest level, moved by r²SCAN's step from its k-point to the true top, and the gap of 1.6 eV is HSE06's by our DFT code.", "As the Fermi level rises through the gap, the defect's charge goes from +1 to 0. (+1/0) is shallow: no deeper state of its electron was found, and a hydrogen-like model with a calculated band mass of 0.23 free-electron masses binds it by roughly 0.026 eV. No negative state was found to be stable in the gap (though −1 misses by only 0.01 eV).", "Counting from the valence-band top, the study from r²SCAN's energies, in the same gap, has (+1/−1) at 1.51 eV.", "At a charge of +1, it has 4 P at 2.28 Å, where Ga had 4 P at 2.37 Å.", "The remaining notes are on the crystal's structure and ground state.", "At its size, the gap in r²SCAN is typically 20 to 40% too narrow, by our tests, and can be under half the real one."], "on_the_method": {"known_error": "Twenty donors' levels were 0.13 eV from measured ones on average, but the eight deeper than 0.1 eV were 0.3 off and the worst 1.2."}}, "run_times": {"this_property": ["Our DFT code, r²SCAN single point (11 atoms, 32 k-points): 10 s on 4 vCPUs (AMD EPYC).", "Our DFT code, HSE06 single point with band energies (11 atoms, 64 k-points, bands at 4 k-points): 1.8 min on 16 vCPUs (AMD EPYC).", "Our DFT code, r²SCAN single point with band energies (11 atoms, 72 k-points, bands at 4 k-points): 13 s on 4 vCPUs (AMD EPYC).", "Our DFT code, r²SCAN DFPT Γ-point phonons, permittivity and Born charges with their ground state (11 atoms, 100 k-points, 384-point k-mesh for the density and further k-points of its own for the field's response): 87 s on 16 vCPUs (AMD EPYC).", "pydefect, finite-size charge corrections, 14 runs: 2 to 3 s each on 4 vCPUs (AMD EPYC), summing to 31 s.", "Its runs, timed or not, include those on the perfect crystal, and the semilocal search for the defect's structures."]}}